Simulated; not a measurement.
{"formula": "Ba2V2O5", "space_group": "P4/mmm", "property": "altermagnetism and spin splitting", "method": {"name": "r²SCAN+U (U = 1 eV on V)", "program": "dft", "known_error": "Its classing of a given order agreed with a second analysis for all 137 antiferromagnets in our tests, so it is as sure as the calculated order and structure."}, "notes": ["In the calculated order, spins are opposed in all of the V–V pairs at 3.89 Å and in none at 3.96 Å. The real crystal's pattern can be another.", "The remaining notes are on the crystal's structure and ground state.", "r²SCAN+U can choose the wrong magnetic order, or give one to a crystal that really has none."], "caution": "The crystal's structure or ground state is in some doubt; see the notes after the results.", "structure": {"cell": {"a": 3.963, "c": 8.208}, "sites": [["Ba", "1a", 0, 0, 0], ["Ba", "1b", 0, 0, 0.5], ["V", "2h", 0.5, 0.5, 0.2369], ["O", "1c", 0.5, 0.5, 0], ["O", "4i", 0, 0.5, 0.2685]], "relaxed_in": "r²SCAN+U (U = 1 eV on V)", "starting_structure": "a calculated one from the Materials Project"}, "values": {"is_altermagnet": false, "largest_spin_moment_within_a_sphere_μB": 1.42}, "ground_state": {"method": "r²SCAN+U", "program": "dft", "energy_above_hull_meV_per_atom": 105, "magnetic_order": "antiferromagnetic"}, "notes_on_the_results": {"notes": ["It isn't an altermagnet, since an inversion takes one spin's atoms to the other's, which makes the two spins' bands the same at every k-point. None of the orders that were searched is one.", "The remaining notes are on the crystal's structure and ground state.", "Another structure of this formula, one from the Materials Project in space group Cmme, lies 10 meV per atom below the crystal.", "The lowest calculated mixture of competing phases rests on the fitted energy of V, with which that metal's compounds are usually off by 0.1 eV for each of its atoms, and seldom by over 0.3. Alloys and other metal-rich compounds of V are left out in r²SCAN+U, and one of them might lower the mixture.", "The crystal comes out as a metal with its U, which suits insulators: a U favours moments, and an order of charges or orbitals that would open a gap can be missed."]}}